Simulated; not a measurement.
{"formula": "Tl3Mn2SnF9", "space_group": "P-3m1", "property": "refractive index and optical absorption", "method": {"name": "r²SCAN+U by independent particles, moved to HSE06's gap, without excitons, local fields, phonons or spin–orbit coupling", "program": "dft", "known_error": "We have no test on magnets, and in our tests on 54 other crystals with direct gaps over 1.2 eV, it missed the refractive index measured below the gap by 3% on average."}, "notes": ["In a magnet one shift for all transitions is crude, and those within an ion's own shell, which colour many such crystals, are missing. If p, d or f levels of Tl form a band edge, spin–orbit coupling mixes them, which can brighten a weak or forbidden transition, though not one that parity forbids, and can shrink the spread between polarisations.", "Spin–orbit coupling, which is left out, narrows the band gap by an estimated 0.27 eV, and may move the onsets by as much.", "The onsets share the error of HSE06's gap. In our tests on 44 magnetic insulators of 3d metals, HSE06 missed the measured gap, mostly an edge of absorption, by 0.7 eV on average, and was usually too wide.", "The remaining notes are on the crystal's structure and ground state.", "In our tests on five chlorides and bromides, the gap in r²SCAN with a U was up to 1.5 eV too narrow. We have tested no fluoride, whose gap may be several eV too narrow.", "With spin–orbit coupling a gap in r²SCAN+U is usually too narrow, so it needn't be nearer the real one than the gap without.", "r²SCAN+U can choose the wrong magnetic order, or give one to a crystal that really has none."], "values": {"refractive_index_at_long_wavelengths": 1.85, "electronic_permittivity": 3.41, "refractive_index_at_589_nm": 1.9, "refractive_index_at_589_nm_by_polarisation": {"across c": 1.91, "along c": 1.89}, "birefringence_at_long_wavelengths": 0.013, "birefringence_at_589_nm": 0.023, "abbe_number": 19, "onset_of_direct_absorption_at_1_per_μm_eV": 3.36, "onset_above_band_gap_eV": 0.1, "onset_of_direct_absorption_at_10_per_μm_eV": 3.78, "direct_absorption_at_589_nm_per_μm": 0, "efficiency_of_an_ideal_solar_cell_0.5_μm_thick_by_direct_absorption_percent": 1.8}, "structure": {"cell": {"a": 6.123, "c": 7.779}, "sites": [["Tl", "1a", 0, 0, 0], ["Tl", "2d", "1/3", "2/3", 0.3047], ["Mn", "2d", "1/3", "2/3", 0.8445], ["Sn", "1b", 0, 0, 0.5], ["F", "3e", 0.5, 0, 0], ["F", "6i", 0.1715, 0.8285, 0.6918]], "relaxed_in": "r²SCAN+U (U = 1.7 eV on Mn)", "starting_structure": "a calculated one from the Alexandria database"}, "ground_state": {"method": "r²SCAN+U", "program": "dft", "energy_above_hull_meV_per_atom": 59, "magnetic_order": "antiferromagnetic"}, "notes_on_the_results": {"notes": ["Every transition is moved up by 0.83 eV, which makes the least direct gap 3.34 eV, as in HSE06. The band gap in HSE06 is 3.26 eV, and without phonons nothing is absorbed between the two.", "The transition across r²SCAN+U's least direct gap, at H, is weak: its Kane energy 2|p|²/m is 0.28 eV, as a mean over polarisations (0.42 across c and 0.00 along c). The first transition at that point whose mean Kane energy is 1 eV or more lies 2.62 eV higher.", "Some polarisation reaches 1 per μm at 3.34 eV, and at 3.60 eV all of them do, a spread of 0.26 eV. By axis, it is first reached at 3.34 eV across c and 3.60 eV along c.", "Up to 10 eV, the mean ε₂, smoothed by 0.1 eV, has 5 peaks, of which the lowest in energy and the most prominent are 1.0 at 3.8 eV, 1.8 at 5.3 eV, 4.8 at 7.8 eV and 4.0 at 9.2 eV."]}, "run_times": {"this_property": ["HSE06 single point with band energies (15 atoms, 36 k-points, bands at 2 k-points, spin-polarised): 84 s on 16 vCPUs (Intel Xeon).", "r²SCAN+U single point with independent-particle optics (15 atoms, 144 k-points, 135 bands, k·p interpolation between the k-points, spin-polarised): 3.9 min on 4 vCPUs (Intel Xeon).", "r²SCAN+U single point with independent-particle optics (15 atoms, 144 k-points, 1 k-point for the optics, 36 empty bands, spin-polarised): 2.5 min on 4 vCPUs (Intel Xeon).", "Together these used 48 vCPU-minutes."]}}